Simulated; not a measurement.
{"formula": "TiNb2O7", "space_group": "Cm", "property": "electric field gradients and quadrupole couplings", "method": {"name": "r²SCAN", "program": "dft", "known_error": "In our tests on 74 crystals, 83 quadrupole couplings of various elements lay typically 10% from the measured ones, and within 25% four times in five, though small ones can be far off."}, "notes": ["The gradients are for atoms at rest. Vzz is the tensor's principal value of largest size. A coupling is the size of eQVzz/h, for the isotope's tabulated quadrupole moment Q (Stone, IAEA, INDC(NDS)-0833, 2021). A site's number counts its element's sites in the structure's order.", "The remaining notes are on the crystal's structure and ground state.", "The gap in r²SCAN is typically 20 to 30% too narrow, by our tests."], "caution": "Some of these results are doubtful; see the notes after them.", "values": {"sites": {"Ti1": {"Vzz_1e21_V_per_m2": 0.99, "asymmetry": 0.71, "isotope": "49Ti", "quadrupole_coupling_size_MHz": 5.93, "highest_NQR_line_MHz": 1.2}, "Ti2": {"Vzz_1e21_V_per_m2": -2.72, "asymmetry": 0.72, "isotope": "49Ti", "quadrupole_coupling_size_MHz": 16.3, "highest_NQR_line_MHz": 3.29}, "Ti3": {"Vzz_1e21_V_per_m2": 2.38, "asymmetry": 0.86, "isotope": "49Ti", "quadrupole_coupling_size_MHz": 14.2, "highest_NQR_line_MHz": 2.81}, "Nb1": {"Vzz_1e21_V_per_m2": -4.7, "asymmetry": 0.97, "Vzz_axis": "along a (towards a neighbouring O)", "isotope": "93Nb", "quadrupole_coupling_size_MHz": 36.4, "highest_NQR_line_MHz": 5.58}, "Nb2": {"Vzz_1e21_V_per_m2": 4.07, "asymmetry": 0.59, "Vzz_axis": "at 28° to its shortest bond (to O)", "isotope": "93Nb", "quadrupole_coupling_size_MHz": 31.5, "highest_NQR_line_MHz": 5.1}, "Nb3": {"Vzz_1e21_V_per_m2": 4.17, "asymmetry": 0.76, "Vzz_axis": "at 58° to its shortest bond (to O)", "isotope": "93Nb", "quadrupole_coupling_size_MHz": 32.3, "highest_NQR_line_MHz": 5.12}, "Nb4": {"Vzz_1e21_V_per_m2": 16.6, "asymmetry": 0.77, "Vzz_axis": "towards a neighbouring O", "isotope": "93Nb", "quadrupole_coupling_size_MHz": 128, "highest_NQR_line_MHz": 20.3}, "Nb5": {"Vzz_1e21_V_per_m2": 5.18, "asymmetry": 0.8, "Vzz_axis": "at 65° to its shortest bond (to O)", "isotope": "93Nb", "quadrupole_coupling_size_MHz": 40.1, "highest_NQR_line_MHz": 6.32}, "Nb6": {"Vzz_1e21_V_per_m2": 3.97, "asymmetry": 0.02, "Vzz_axis": "at 21° to its shortest bond (to O)", "isotope": "93Nb", "quadrupole_coupling_size_MHz": 30.7, "highest_NQR_line_MHz": 5.12}, "O1": {"Vzz_1e21_V_per_m2": -2.08, "asymmetry": 0.79, "isotope": "17O", "quadrupole_coupling_size_MHz": 1.29, "highest_NQR_line_MHz": 0.353}, "O2": {"Vzz_1e21_V_per_m2": -1.42, "asymmetry": 0.76, "isotope": "17O", "quadrupole_coupling_size_MHz": 0.882, "highest_NQR_line_MHz": 0.243}, "O3": {"Vzz_1e21_V_per_m2": 2.62, "asymmetry": 0.22, "isotope": "17O", "quadrupole_coupling_size_MHz": 1.62, "highest_NQR_line_MHz": 0.481}, "O4": {"Vzz_1e21_V_per_m2": 3.57, "asymmetry": 0.48, "isotope": "17O", "quadrupole_coupling_size_MHz": 2.21, "highest_NQR_line_MHz": 0.637}, "O5": {"Vzz_1e21_V_per_m2": -4.17, "asymmetry": 0.84, "isotope": "17O", "quadrupole_coupling_size_MHz": 2.58, "highest_NQR_line_MHz": 0.7}, "O6": {"Vzz_1e21_V_per_m2": 2.2, "asymmetry": 0.67, "isotope": "17O", "quadrupole_coupling_size_MHz": 1.36, "highest_NQR_line_MHz": 0.382}, "O7": {"Vzz_1e21_V_per_m2": -4.55, "asymmetry": 0.76, "isotope": "17O", "quadrupole_coupling_size_MHz": 2.82, "highest_NQR_line_MHz": 0.774}, "O8": {"Vzz_1e21_V_per_m2": 3.75, "asymmetry": 0.72, "isotope": "17O", "quadrupole_coupling_size_MHz": 2.32, "highest_NQR_line_MHz": 0.643}, "O9": {"Vzz_1e21_V_per_m2": 3.06, "asymmetry": 0.32, "isotope": "17O", "quadrupole_coupling_size_MHz": 1.89, "highest_NQR_line_MHz": 0.557}, "O10": {"Vzz_1e21_V_per_m2": -2.37, "asymmetry": 0.28, "isotope": "17O", "quadrupole_coupling_size_MHz": 1.46, "highest_NQR_line_MHz": 0.433}, "O11": {"Vzz_1e21_V_per_m2": -1.79, "asymmetry": 0.98, "isotope": "17O", "quadrupole_coupling_size_MHz": 1.11, "highest_NQR_line_MHz": 0.294}, "O12": {"Vzz_1e21_V_per_m2": -2.05, "asymmetry": 0.6, "isotope": "17O", "quadrupole_coupling_size_MHz": 1.27, "highest_NQR_line_MHz": 0.358}, "O13": {"Vzz_1e21_V_per_m2": 0.77, "asymmetry": 0.52, "isotope": "17O", "quadrupole_coupling_size_MHz": 0.474, "highest_NQR_line_MHz": 0.136}, "O14": {"Vzz_1e21_V_per_m2": -0.36, "asymmetry": 0.5, "isotope": "17O", "quadrupole_coupling_size_MHz": 0.225, "highest_NQR_line_MHz": 0.065}, "O15": {"Vzz_1e21_V_per_m2": 1.53, "asymmetry": 0.45, "isotope": "17O", "quadrupole_coupling_size_MHz": 0.944, "highest_NQR_line_MHz": 0.273}, "O16": {"Vzz_1e21_V_per_m2": 2.24, "asymmetry": 0.08, "isotope": "17O", "quadrupole_coupling_size_MHz": 1.39, "highest_NQR_line_MHz": 0.416}, "O17": {"Vzz_1e21_V_per_m2": 2.14, "asymmetry": 0.31, "isotope": "17O", "quadrupole_coupling_size_MHz": 1.33, "highest_NQR_line_MHz": 0.39}, "O18": {"Vzz_1e21_V_per_m2": 1.45, "asymmetry": 0.98, "isotope": "17O", "quadrupole_coupling_size_MHz": 0.898, "highest_NQR_line_MHz": 0.238}, "O19": {"Vzz_1e21_V_per_m2": -1.15, "asymmetry": 0.54, "isotope": "17O", "quadrupole_coupling_size_MHz": 0.714, "highest_NQR_line_MHz": 0.204}, "O20": {"Vzz_1e21_V_per_m2": -0.69, "asymmetry": 0.85, "isotope": "17O", "quadrupole_coupling_size_MHz": 0.429, "highest_NQR_line_MHz": 0.116}, "O21": {"Vzz_1e21_V_per_m2": -2.46, "asymmetry": 0.47, "isotope": "17O", "quadrupole_coupling_size_MHz": 1.52, "highest_NQR_line_MHz": 0.439}}}, "structure": {"cell": {"a": 20.367, "b": 3.803, "c": 11.987, "beta": 120.18}, "sites": [["Ti", "2a", 0, 0, 0], ["Ti", "2a", 0.1025, 0, 0.3494], ["Ti", "2a", 0.5156, 0, 0.6178], ["Nb", "2a", 0.6212, 0, 0.9738], ["Nb", "2a", 0.6968, 0, 0.6156], ["Nb", "2a", 0.7304, 0, 0.3474], ["Nb", "2a", 0.8146, 0, 0.9865], ["Nb", "2a", 0.891, 0, 0.6313], ["Nb", "2a", 0.9228, 0, 0.3564], ["O", "2a", 0.0191, 0, 0.3706], ["O", "2a", 0.0592, 0, 0.1827], ["O", "2a", 0.1006, 0, 0.9844], ["O", "2a", 0.183, 0, 0.5665], ["O", "2a", 0.2128, 0, 0.3654], ["O", "2a", 0.3063, 0, 0.9855], ["O", "2a", 0.407, 0, 0.6091], ["O", "2a", 0.4367, 0, 0.4081], ["O", "2a", 0.5197, 0, 0.9919], ["O", "2a", 0.559, 0, 0.788], ["O", "2a", 0.5995, 0, 0.6016], ["O", "2a", 0.6366, 0, 0.3892], ["O", "2a", 0.6843, 0, 0.175], ["O", "2a", 0.7097, 0, 0.9732], ["O", "2a", 0.7594, 0, 0.7883], ["O", "2a", 0.7855, 0, 0.5713], ["O", "2a", 0.8345, 0, 0.4027], ["O", "2a", 0.8605, 0, 0.184], ["O", "2a", 0.9106, 0, 1.0006], ["O", "2a", 0.9366, 0, 0.802], ["O", "2a", 0.9831, 0, 0.5844]], "relaxed_in": "r²SCAN", "starting_structure": "a calculated one from the Alexandria database"}, "ground_state": {"method": "r²SCAN", "program": "dft", "energy_above_hull_meV_per_atom": 8, "magnetic_order": "none"}, "notes_on_the_results": {"notes": ["By Löwdin's projections, Nb1's d orbitals hold 2.98 electrons, and dxy + dx²−y² − (dxz + dyz)/2 − dz² is −0.12, with z along the axis of Vzz; Nb4's d orbitals hold 2.94 electrons, and dxy + dx²−y² − (dxz + dyz)/2 − dz² is +0.13, with z along the axis of Vzz; Nb5's d orbitals hold 3.05 electrons, and dxy + dx²−y² − (dxz + dyz)/2 − dz² is +0.07, with z along the axis of Vzz. These counts move charge from anions to cations, so they compare only between sites with like neighbours, and to about 0.03 electron. A positive imbalance makes Vzz more positive, but uneven p orbitals, which aren't counted, often outweigh it.", "Where the asymmetry is near 1, Vzz's sign and axis say little."]}, "run_times": {"this_property": ["r²SCAN single point with electric field gradients (30 atoms, 120 k-points): 29 s on 16 vCPUs (AMD EPYC).", "r²SCAN single point (30 atoms, 120 k-points): 56 s on 16 vCPUs (AMD EPYC).", "Together these used 23 vCPU-minutes."]}}